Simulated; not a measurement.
{"formula": "C4N4S3", "space_group": "Pbcn", "property": "relaxed structure and formation energy", "method": {"name": "r²SCAN+rVV10", "program": "dft", "known_error": "On crystals of molecules or chains in our tests, it missed measured formation enthalpies by 0.07 eV per atom and volumes by 3% on average. Its competing phases and elements may have used any of our builds. Put on one zero, their energies agreed within 0.13 meV per atom in nine of ten, but about one magnetic run in fifty ended in another state."}, "notes": ["A learned potential took the relaxation's first steps, and DFT finished it. No distortion of lower symmetry was looked for, except any that an order of spins or orbitals brings, so the crystal may be unstable against one.", "The hull is built from a list of measured and predicted phases of these elements, in the same method. Most of those were relaxed by a learned potential and then loosely by DFT, which in a few left the potential's cell as it was.", "The cohesive energy is relative to free atoms, and not to free molecules.", "A label such as C1 counts that element's sites, in the structure's order.", "The formation energy is relative to graphite, N₂ molecules and orthorhombic S₈.", "Our list of phases has no other structure of this formula, so none was compared.", "In a crystal of molecules, the gap in r²SCAN+rVV10 was typically 35 to 45% narrower than by G₀W₀ in our tests."], "structure": {"cell": {"a": 3.774, "b": 16.702, "c": 10.761}, "sites": [["C", "8d", 0.0888, 0.086, 0.193], ["C", "8d", 0.1835, 0.0105, 0.1425], ["N", "8d", 0.164, 0.2482, 0.1389], ["N", "8d", 0.231, 0.4493, 0.1017], ["S", "4c", 0, 0.2959, 0.25], ["S", "8d", 0.2355, 0.1593, 0.0935]], "relaxed_in": "r²SCAN+rVV10", "before_relaxation": {"source": "a measured one from the Crystallography Open Database", "space_group": "Pbcn", "cell": {"a": 3.897, "b": 16.881, "c": 10.91}, "sites": [["C", "8d", 0.0859, 0.0862, 0.1949], ["C", "8d", 0.1804, 0.0105, 0.1445], ["N", "8d", 0.1612, 0.2468, 0.1414], ["N", "8d", 0.237, 0.4517, 0.104], ["S", "4c", 0, 0.2929, 0.25], ["S", "8d", 0.2326, 0.1584, 0.0969]]}}, "values": {"formation_energy_eV_per_atom": 0.547, "energy_above_hull_meV_per_atom": 564, "cohesive_energy_eV_per_atom": 4.84, "band_gap_eV": 2.96, "gap_is_direct": false, "least_direct_gap_eV": 3.01, "density_g_per_cm3": 1.96, "volume_Å3_per_atom": 15.42, "magnetic_order": "none", "dimensions_of_bonding": 0, "is_polar": false, "nearest_neighbours_Å": {"C–N": 1.16, "C–C": 1.4, "N–S": 1.57}, "neighbours": {"C1": "2 C at 1.40 and 1.42 Å (117° apart) and 1 S at 1.72 Å", "C2": "1 N at 1.16 Å and 1 C at 1.42 Å (N–C–C 178°)", "N1": "2 S at 1.57 and 1.59 Å (141° apart)", "N2": "1 C at 1.16 Å", "S1": "2 N at 1.57 Å (119° apart)", "S2": "1 N at 1.59 Å and 1 C at 1.72 Å (N–S–C 115°)"}, "lowest_mixture_of_other_formulas": [{"formula": "N2", "space_group": "P4_2/mnm", "share_of_atoms": 0.364, "formation_energy_eV_per_atom": -0.047, "structure_is_from": "the Materials Project"}, {"formula": "C", "share_of_atoms": 0.364}, {"formula": "S", "share_of_atoms": 0.273}], "energy_above_that_mixture_meV_per_atom": 564}, "measured": ["Measured at an unlisted temperature: a = 3.897 Å, b = 16.881 Å and c = 10.910 Å (Jones, Acta Crystallographica C, 2014; COD 2019437). The relaxed volume is 5.5% smaller. In the measured cell, the relaxed fractional coordinates put every atom within 0.06 Å of its measured place. One C atom's nearest N in the measured crystal lies at 1.13 Å, and in the relaxed one those two lie 1.16 Å apart. Either the calculation or the measurement may be at fault, since published coordinates are often much less sure than the cell.", "Measured: volume 16.31 Å³/atom (293 K, diffraction)."], "notes_on_the_results": {"notes": ["Its volume ends 5% smaller than in the measured structure from which it began. The calculation leaves out thermal and zero-point expansion.", "The strongest bonds, judged by their lengths, form separate C₄N₄S₃ groups, and the shortest contact between those is N–S at 3.14 Å.", "The relaxed crystal is itself among the listed phases, and the Materials Project or the COD lists a sample in its space group.", "No moments survive from a start with parallel spins.", "The band gap is indirect, from a point near k = (0.21, 0.42, 0.17) to a point near k = (0, 0, 0.33). The least direct gap lies at a point near k = (0.19, 0.44, 0.16). Here k is in the reciprocal axes of the conventional cell."]}, "run_times": {"relaxation_and_ground_state": ["The learned potential PET-MAD, first guess at the structure, which DFT may not use (44 atoms): 25 s on 4 vCPUs (AMD EPYC).", "r²SCAN+rVV10 single point (44 atoms, 12 k-points, spin-polarised): 44 s on 4 vCPUs (Intel Xeon 6975P-C).", "r²SCAN+rVV10 relaxation, 2 runs (44 atoms): 28 s (16 k-points, 2 steps) and 4.5 min (12 k-points, 12 steps) on 4 vCPUs.", "r²SCAN+rVV10 relaxation (44 atoms, 60 k-points, 2 steps): 16 s on 16 vCPUs (AMD EPYC).", "r²SCAN+rVV10 single point with band energies, 2 runs (44 atoms, 16 k-points): 17 s (bands at 15 k-points) and 36 s (bands at 47 k-points) on 16 vCPUs (AMD EPYC).", "r²SCAN+rVV10 single point with band energies (44 atoms, 16 k-points, bands at 23 k-points): 3 s on one H100 GPU.", "Together these used 43 vCPU-minutes and 3 s of an H100."]}}